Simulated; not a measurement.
{"formula": "CaGe2S4", "space_group": "Pnma", "property": "elastic stiffness", "method": {"name": "r²SCAN, from the stresses under strains of about 1% with the atoms relaxed, at 0 K", "program": "dft", "known_error": "In our tests of r²SCAN on semiconductors and insulators without moments, the bulk modulus was typically 6% from the measured one (167 crystals), and the shear modulus 4%, mostly too high (57)."}, "notes": ["The constants are the independent ones, in Voigt's notation, with x along a and y in the plane of a and b.", "The first three moduli are a polycrystal's, as Hill's means of Reuss's and Voigt's bounds, and they give the sound speeds and the Debye temperature. The hydrostatic bulk modulus is a single crystal's, in the limit of zero pressure. The minimum conductivity is Cahill's estimate of what vibrations alone would carry in the same solid fully disordered, at high temperature, and isn't the crystal's.", "An elastically stable crystal can still have unstable vibrations.", "The remaining notes are on the crystal's structure and ground state.", "The gap in r²SCAN is typically 20 to 30% too narrow, by our tests."], "structure": {"cell": {"a": 13.712, "b": 7.976, "c": 6.215}, "sites": [["Ca", "4c", 0.2297, 0.25, 0.4836], ["Ge", "4a", 0, 0, 0], ["Ge", "4c", 0.4136, 0.25, 0.9038], ["S", "4c", 0.0624, 0.25, 0.7423], ["S", "4c", 0.4119, 0.25, 0.2574], ["S", "8d", 0.1612, 0.5313, 0.2523]], "relaxed_in": "r²SCAN", "starting_structure": "a calculated one from the Alexandria database"}, "values": {"bulk_modulus_GPa": 45.6, "shear_modulus_GPa": 19.6, "young_modulus_GPa": 51.4, "poisson_ratio": 0.31, "elastically_stable": true, "elastic_constants_GPa": {"C11": 59.7, "C12": 35.2, "C13": 31.5, "C22": 65.6, "C23": 33.6, "C33": 88.9, "C44": 23.5, "C55": 23.3, "C66": 16.0}, "density_g_per_cm3": 3.06, "hydrostatic_bulk_modulus_GPa": 45.1, "bulk_modulus_bounds_GPa": [45.1, 46.1], "shear_modulus_bounds_GPa": [19.0, 20.2], "universal_anisotropy_index": 0.33, "bulk_over_shear_modulus": 2.33, "young_moduli_along_x_y_z_GPa": [38.3, 41.7, 67.2], "linear_compressibilities_along_x_y_z_per_TPa": [9.71, 7.48, 4.98], "longitudinal_sound_speed_km_per_s": 4.84, "transverse_sound_speed_km_per_s": 2.53, "mean_sound_speed_km_per_s": 2.83, "debye_temperature_K": 291, "minimum_lattice_thermal_conductivity_W_per_m_K": 0.66}, "ground_state": {"method": "r²SCAN", "program": "dft", "energy_above_hull_meV_per_atom": 59, "magnetic_order": "none"}, "run_times": {"this_property": ["r²SCAN relaxation in a fixed cell for the elastic constants, 7 runs (28 atoms, 36 k-points): from 9 s (1 step) to 39 s (4 steps) on 16 vCPUs, summing to 3.2 min."]}}